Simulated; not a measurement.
{"formula": "BaCuCoF6", "space_group": "C2", "property": "piezoelectric response", "method": {"name": "r²SCAN+U (U = 2.3 eV on Co), from the Berry phases and stresses of strained cells, the Born charges and the vibrations at Γ, at 0 K, with those charges from Berry phases, and with the electronic permittivity in HSE06, in its magnetic order", "program": "dft", "known_error": "In our tests of r²SCAN on three crystals like wurtzite, d₃₃ was 2 to 20% from the measured one, and a soft crystal's coefficients, or those whose electrons' and atoms' parts largely cancel, can be much further off; none of those tests was on a magnet."}, "notes": ["Perturbation theory here doesn't take r²SCAN with spin, so the electronic permittivity, on which k² and g rest in part, is HSE06's. In our tests HSE06's electronic permittivity was 5% below the measured one in MnO, and 7 to 25% below PBEsol+U's in four oxides.", "The coefficients are the independent ones of one domain, in Voigt's notation, with x along a and y in the plane of a and b. e is for a held strain, and d for a free crystal. Both change sign in the inverted crystal.", "The remaining notes are on the crystal's structure and ground state.", "r²SCAN+U can choose the wrong magnetic order, or give one to a crystal that really has none."], "caution": "Some of these results are doubtful; see the notes after them.", "values": {"largest_longitudinal_e_C_per_m2": 0.48, "largest_longitudinal_d_pC_per_N": null, "largest_shear_d_pC_per_N": null, "size_of_hydrostatic_d_pC_per_N": 3.8, "largest_longitudinal_g_mV_m_per_N": null, "largest_thickness_coupling_k2_percent": 4.4, "largest_shear_thickness_coupling_k2_percent": null, "largest_clamped_film_e31f_C_per_m2": 0.79, "largest_harvesting_figure_GPa": null, "e_C_per_m2": {"e14": -0.01, "e16": 0.24, "e21": 0.1, "e22": 0.48, "e23": 0.15, "e25": 0.15, "e34": -0.01, "e36": 0.24}, "d_pC_per_N": null, "elastic_constants_GPa": {"C11": 89.9, "C12": 44.9, "C13": 52.1, "C22": 95.3, "C23": 47.7, "C33": 80.8, "C44": 27.8, "C55": 31.1, "C66": 8.8, "C15": 11.6, "C25": -15.9, "C35": 4.1, "C46": -10.4}}, "structure": {"cell": {"a": 5.585, "b": 8.995, "c": 5.589, "beta": 92.92}, "sites": [["Ba", "2a", 0, 0, 0], ["Cu", "2b", 0, 0.6809, 0.5], ["Co", "2b", 0, 0.3393, 0.5], ["F", "4c", 0.138, 0.5218, 0.688], ["F", "4c", 0.1752, 0.2085, 0.7382], ["F", "4c", 0.1843, 0.8271, 0.6789]], "relaxed_in": "r²SCAN+U (U = 2.3 eV on Co)", "starting_structure": "a calculated one from the Alexandria database"}, "ground_state": {"method": "r²SCAN+U", "program": "dft", "energy_above_hull_meV_per_atom": 41, "magnetic_order": "antiferromagnetic"}, "notes_on_the_results": {"notes": ["Strain coefficients, for a free crystal, as calculated but too unsure to count: d₁₄ = 17.5, d₁₆ = 47.9, d₂₁ = −4.2, d₂₂ = 9.8, d₂₃ = −1.8, d₂₅ = 11.5, d₃₄ = 17.5 and d₃₆ = 47.3 pC/N.", "The longitudinal e is largest in size along (x, y, z) = (0.35, 0.91, 0.20), at +0.48 C/m². Of that, −0.05 comes from the electrons with the atoms held, and +0.53 from the atoms' shifts, to which the vibration at 90 cm⁻¹ (55% Ba and 33% F, by kinetic energy) gives +0.33.", "A plate's most nearly longitudinal thickness vibration has a coupling k² of up to 4.4%, with the plate's normal along (x, y, z) = (0.54, 0.80, 0.27). Along it, the static permittivity with the cell held is 7.6, and the stiffness against stretching is 73 GPa. A shear thickness vibration's k² is too unsure to count as a result, since a small error in the forces would change it by more than a quarter.", "In a film that its substrate holds in the plane, the transverse coefficient e₃₁,f, which is the charge on its faces for a stretch in the plane, is up to 0.79 C/m² in size, with the film's normal along (x, y, z) = (0.81, 0.19, 0.55). With that normal, e₃₁,f is −0.79 C/m² for a stretch along (x, y, z) = (−0.48, 0.76, 0.43), against −0.07 for one across that. Of the −0.79, −0.03 comes from the electrons with the atoms held, and −0.76 from the atoms' shifts, to which the vibration at 72 cm⁻¹ (65% F and 32% Ba, by kinetic energy) gives −0.58. Its square over the permittivity is too unsure to count as a result, since a small error in the forces would change that by more than a quarter.", "The strain coefficients d are too unsure to count one by one, since together they would change by more than a quarter with C₁₁, C₂₂, … C₆₆ each 1 GPa stiffer and the vibrations stiffer by their likely error. Most of that change comes from the elastic constants. So stiffened, the largest longitudinal d would be 19.6 pC/N, a plate's largest voltage coefficient g would be 263 mV m/N and the largest shear coefficient would be 44.4 pC/N. The hydrostatic coefficient, which is the polarisation that an equal pressure on all sides gives, is less sensitive, and is 3.8 pC/N in size. For a field along the polar axis, in whichever sense gives the larger result, the least of the three principal strain coefficients is −8.9 pC/N.", "Those oversensitive figures came out as follows: the shear k² 22.6%, e₃₁,f²/ε 8.3 GPa, the largest longitudinal d 29.2 pC/N, a plate's largest g 355.2 mV m/N and the largest shear coefficient 68.5 pC/N.", "A comparison in PBEsol, with a U of 3.32 eV on Co and 7 eV on Cu, on the crystal relaxed again, gave no result. One of its runs stopped before its end. That relaxation, and any run in PBEsol with phonons or Berry phases, count in this record's times, but not in its values.", "The remaining notes are on the crystal's structure and ground state.", "The crystal has moments on Cu, which has no U, and in our tests on such compounds the gap in r²SCAN+U was typically a third of HSE06's."]}, "run_times": {"this_property": ["r²SCAN+U finite-difference Γ-point phonons with their ground state (18 atoms, 60 k-points, spin-polarised): 8.0 min on 16 vCPUs (AMD EPYC).", "r²SCAN+U single point with Berry-phase polarisation, 37 runs (18 atoms, spin-polarised): from 11 s to 1.8 min (both of those: 96 k-points) on 16 vCPUs, summing to 31 min.", "HSE06 single point (18 atoms, 24 k-points, spin-polarised): 4.3 min on 16 vCPUs (AMD EPYC).", "HSE06 DFPT permittivity and Born charges with their ground state (18 atoms, 24 k-points, further k-points of its own for the field's response, spin-polarised): 3.6 min on 32 vCPUs (Intel Xeon).", "PBEsol+U single point, 4 runs (18 atoms, spin-polarised): from 13 s (24 k-points, light settings) to 20 s (32 k-points) on 4 vCPUs (AMD EPYC), summing to 62 s.", "PBEsol+U single point (18 atoms, 147 k-points, spin-polarised): 19 s on 16 vCPUs (AMD EPYC).", "PBEsol+U search for the lowest filling of the orbitals, 2 runs (18 atoms, 12 k-points, spin-polarised, light settings): 11 s to 1.8 min each on 4 vCPUs (AMD EPYC).", "PBEsol+U relaxation (18 atoms, 32 k-points, spin-polarised, 6 steps): 15 s on 16 vCPUs (AMD EPYC).", "PBEsol+U single point with band energies, 2 runs (18 atoms, 147 k-points, spin-polarised): 30 s (bands at 46 k-points) and 43 s (bands at 90 k-points) on 16 vCPUs (AMD EPYC).", "PBEsol+U DFPT Γ-point phonons, permittivity and Born charges with their ground state, unfinished (18 atoms, 72 k-points, spin-polarised): 75 min on 16 vCPUs (AMD EPYC).", "Together these used 34 vCPU-hours."]}}